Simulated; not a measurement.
{"formula": "SrLa2Al2O7", "space_group": "I4/mmm", "property": "self-trapping of a carrier as a small polaron", "of": {"carrier": "electron"}, "method": {"name": "r²SCAN supercell at one k-point, searched from several distortions in PBEsol, with the carrier's self-interaction avoided by taking its energy from an orbital of the distorted, neutral cell and its forces from a run with a twentieth of it", "program": "VASP 6.6.1, with our DFT code for the permittivities", "known_error": "In 34 cases in oxides and halides, of which only three were free holes, it agreed with measurement on whether a carrier traps itself."}, "notes": ["Only a few of the crystal's bonds and sites were distorted, so a trap elsewhere isn't ruled out.", "The remaining notes are on the crystal's structure and ground state.", "The gap in r²SCAN is typically 20 to 30% too narrow, by our tests."], "caution": "Some of these results are doubtful; see the notes after them.", "structure": {"cell": {"a": 3.751, "c": 20.582}, "sites": [["Sr", "2a", 0, 0, 0], ["La", "4e", 0, 0, 0.1801], ["Al", "4e", 0, 0, 0.4107], ["O", "2b", 0, 0, 0.5], ["O", "4e", 0, 0, 0.2992], ["O", "8g", 0, 0.5, 0.099]], "relaxed_in": "r²SCAN", "starting_structure": "a calculated one from the Materials Project"}, "values": {"trapping_energy_eV": 0.0}, "ground_state": {"method": "r²SCAN", "program": "our DFT code", "energy_above_hull_meV_per_atom": 8, "magnetic_order": "none"}, "notes_on_the_results": {"notes": ["The supercell has 108 atoms, and its images lie 11.3 Å apart. In that cell, at one mean-value k-point, away from Γ, VASP relaxed two starting distortions with PBEsol, in which none bound the electron, and then the likeliest of them with r²SCAN. In r²SCAN, at that k-point, the undistorted cell's lowest empty orbital is 88% on La and 11% on O, counting only what lies within spheres about the atoms, which would miss much of it if it is s-like.", "No self-trapped electron was found. From the likeliest starting structure it spread too far to count as localised in both functionals, even when the forces that it exerts on the atoms were artificially increased. So the trapping energy is given as 0. A large polaron, wider than the cell, isn't ruled out.", "A starting distortion around a single atom was calculated for La, and for no other element. Much of the conduction-band bottom lies on La, whose 4f levels r²SCAN puts too low, so the result is less certain than usual."]}, "run_times": {"this_property": ["Our DFT code, r²SCAN single point (12 atoms, 72 k-points): 7 s on 4 vCPUs (Intel Xeon Platinum 8488C).", "Our DFT code, r²SCAN DFPT Γ-point phonons, permittivity and Born charges with their ground state (12 atoms, 72 k-points, further k-points of its own for the field's response): 82 s on 4 vCPUs (Intel Xeon Platinum 8124M).", "pydefect, finite-size charge corrections: 3 s on 4 vCPUs (AMD EPYC)."]}}